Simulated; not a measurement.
{"subject": "A step of wet etching: the Si–N bond of SiF₃–N(SiH₃)₂, attacked in water by HF, with 4 further water molecules", "context": "The cluster is a free molecule that stands for one site of silicon nitride, with no lattice to hold it. The etchant is met in dilute HF. Clusters and etchants are crossed systematically, so this needn't be a workable etch, and one step's rate isn't a film's etch rate.", "cluster_smiles": "F[Si:1](F)(F)[N:2]([SiH3])[SiH3]", "etchant_smiles": "[FH:3]", "numbered_atoms": "1 is the centre, 2 leaves it, and 3 or an atom like it attacks. Protons on N, O, S and halogens are free to move, so the names are of the starting forms.", "total_charge": 0, "method": {"search": "A learned potential (OrbMol-v2), with a correction for the solvent that we fitted to DFT, searched at random for the complexes, intermediates and saddles, with protons passing directly or by way of the other molecules. It kept only paths on which the named etchant breaks the named bond, though a water may bind the centre too, and which leave the cluster's other bonds whole. So an attack by another of the molecules, on another bond or on a capping group may be faster. Most of that search ran on a quicker network that we taught to copy the potential, which then refined the lowest. All structures are closed shells, so no path by way of radicals, or of the solid's own electrons and holes, was searched.", "structures_and_vibrations": "B3LYP-D4 in PySCF, in a C-PCM continuum of water with SMD's radii (but at least 2 Å for metals), then converged the lowest candidates, followed each saddle downhill to both its ends by relaxations in short steps, and gave the vibrations, by differences of its forces. Its basis is def2-SVP on H to F, and def2-TZVP on heavier atoms without the main groups' f functions, with diffuse functions on N, chalcogens and halogens. Every structure, vibration and energy here is from DFT or beyond. ", "energies": "Final energies are single points by PySCF, in the def2-TZVPD basis with density fitting, in SMD's continuum of water at 25 °C, with SMD18's radii for Br and I and at least 2 Å for each metal. Elements past Kr have def2's scalar-relativistic core potentials, and there is no other relativity, no spin–orbit coupling and no counterpoise correction. The second continuum is C-PCM, with 1.2 times the van der Waals radii (1.32 Å for H, and at least 2.4 Å for metals) and no surface tensions. The values in a vacuum are on the same structures. There most ions with two or more negative charges don't bind their last electrons, which only the basis holds in. CCSD(T) is a composite estimate of its basis limit in a vacuum, with ωB97M-V's solvation energy added: Hartree–Fock in quadruple zeta, MP2's correlation extrapolated from triple and quadruple zeta (both by PySCF), and Psi4's DLPNO-CCSD(T) less its local MP2 in triple zeta, with its normal cut-offs, but for a tight one on pairs and looser ones on triples. The bases are jun-cc-pV(n+d)Z for H, B to F and Al to Cl, cc-pwCVnZ for the d block, and aug-cc-pwCVnZ less its highest diffuse shell for the heavier p block, with core potentials from Cu on. The d block's outer cores and the heavier p block's d shells are correlated, and other cores are frozen. On 14 small reactions of ours, the local approximation was 0.014 eV (0.6% of their mean size) from canonical CCSD(T) on average, and at most 0.04 eV (3%), and bound every complex a little too weakly.", "charges_and_bond_orders": "Charges, Wiberg's bond orders (both in intrinsic atomic orbitals) and frontier levels are ωB97M-V's in SMD. Atoms are numbered by their lines in that point's own structure, and angles are in degrees.", "free_energies": "A free energy adds to each method's energy the zero-point and thermal terms of a rigid rotor and harmonic oscillator, with Grimme's free-rotor entropy for soft modes, at 1 mol/L. Each state is the lowest arrangement that was found for it, with no symmetry number or entropy of conformers, so values are for one bond. Changes of conformer and of hydrogen bonds, the moves of protons away from an intermediate's centre or within the reactants' and products' complexes, and a metal's uptake of water are all taken to be fast.", "barriers_and_rates": "The barrier is the largest rise in free energy along the path, from the separate reactants, their complex, or any intermediate that is reached before that rise's top. B3LYP-D4, with estimated thermal terms, judges which minima off the path are so reached. But where such a minimum seemed deep enough to raise the barrier, and its way in lay within about 30 kJ/mol of that top, ωB97M-V at 25 °C settles it for all methods. Every method's barrier is along the path that is lowest by ωB97M-V, which needn't be its own lowest. Rates are Eyring's, with no tunnelling or recrossing. The continuum is that of pure water at 25 °C at every temperature, which is a rough stand-in for a hot or concentrated bath, and its own entropy is counted in the energy. Bringing molecules together costs a gas's entropy here, so a barrier from the separate reactants probably grows too fast with temperature, by roughly 15 kJ/mol in 100 K, and these rates give no reliable activation energy."}, "known_errors": "These calculations missed their check against measurements, in every method. On 31 measured rates of molecules in water, ωB97M-V's barriers are 13 kJ/mol (17%) off on average, which is over a hundredfold in rate. It orders 49 of 53 clearly different pairs of molecules' rates rightly, but its differences are about as far off as the measured ones are large. Against 19 etch rates of Si, Ge and their compounds, each taken as one site's barrier, it's 27 kJ/mol (30%) off, and orders only 16 of 21 clear pairs rightly, so it doesn't predict selectivities. Its 22 activation energies are 30 kJ/mol (51%) too low on average. No molecule tested an oxidation, fluoride's attack on Si, or any bond of Si or Ge but Si–O, and nothing tested HfO₂, ZrO₂, a low-k film or any III–V compound but AlN. For Si–N bonds, ωB97M-V's barriers are 38 kJ/mol (40%) too low on average against six etch rates of silicon nitride, and they wrongly make it faster than silica in dilute HF. In our own tests, three new searches in place of the one, with an earlier and less thorough way of following them up, moved 102 barriers by 4 kJ/mol (6%) on average, 13 of them by over 10, and by at most 26. Converging and vibrating the structures again in a triple-zeta basis on every atom moved 21 smaller cases' barriers by 1.2 kJ/mol (1.4%) on average, and by at most 4. The forces leave out the grid's response. Adding it, on a finer grid, moved 34 structures' free energies by 0.3 kJ/mol on average (0.4% of a typical barrier), and by at most 3.", "separate_reactants": {"about": "The zero of every level is the cluster alone at 1 mol/L, and the etchant together with its waters at 1 mol/L, each in the continuum.", "cluster": {"centre": "Si2", "centre's_charge": 2.08, "centre's_neighbours": [{"atoms": "Si2–N5", "group": "N(Si)(Si), which leaves", "length_ang": 1.675, "bond_order": 0.83, "charge": -1.36, "hydrogen_bonds_accepted": 0}, {"atoms": "Si2–F1", "group": "F", "length_ang": 1.591, "bond_order": 0.66, "charge": -0.56, "hydrogen_bonds_accepted": 0, "angle_from_the_leaving_atom": 114}, {"atoms": "Si2–F3", "group": "F", "length_ang": 1.592, "bond_order": 0.65, "charge": -0.56, "hydrogen_bonds_accepted": 0, "angle_from_the_leaving_atom": 110}, {"atoms": "Si2–F4", "group": "F", "length_ang": 1.592, "bond_order": 0.66, "charge": -0.56, "hydrogen_bonds_accepted": 0, "angle_from_the_leaving_atom": 114}], "highest_filled_eV": -10.519, "lowest_empty_eV": 0.73}, "etchant_with_its_waters": {"molecules": "HF + 4 H₂O", "highest_filled_eV": -11.544, "imaginary_modes_counted_as_real_per_cm": ["13i"]}}, "mechanism": "associative: the centre takes a new group, and the bond breaks afterwards", "lowest_path_found": [{"point": "the reactants' complex", "molecules": "Si₃H₆NF₃ + HF + 4 H₂O", "free_energy_at_25_C_kJ_per_mol": {"ωB97M-V": 33.9, "PBE0-D3(BJ)": 37.1, "r²SCAN-D4": 32.4, "LC-ωPBE-D3(BJ)": 36.0, "ωB97M-V in C-PCM": 38.9}, "energy_without_thermal_terms_by_ωB97M-V_kJ_per_mol": -25.4, "centre": "Si2", "centre's_charge": 2.05, "centre's_neighbours": [{"atoms": "Si2–N5", "group": "N(Si)(Si), which leaves", "length_ang": 1.678, "bond_order": 0.83, "charge": -1.35, "hydrogen_bonds_accepted": 0}, {"atoms": "Si2–F1", "group": "F", "length_ang": 1.6, "bond_order": 0.64, "charge": -0.57, "hydrogen_bonds_accepted": 0, "angle_from_the_leaving_atom": 110}, {"atoms": "Si2–F3", "group": "F", "length_ang": 1.591, "bond_order": 0.65, "charge": -0.56, "hydrogen_bonds_accepted": 0, "angle_from_the_leaving_atom": 116}, {"atoms": "Si2–F4", "group": "F", "length_ang": 1.588, "bond_order": 0.66, "charge": -0.56, "hydrogen_bonds_accepted": 0, "angle_from_the_leaving_atom": 114}]}, {"point": "saddle 1", "what": "Between the two ends of its descents, Si2–F8 forms and H19 moves from F8 to O11.", "unstable_mode_per_cm": "108i", "that_mode_mostly_changes": ["Si2–F8", "O11–H19", "F8–H19"], "free_energy_at_25_C_kJ_per_mol": {"ωB97M-V": 30.5, "PBE0-D3(BJ)": 36.0, "r²SCAN-D4": 27.6, "LC-ωPBE-D3(BJ)": 34.5, "ωB97M-V in C-PCM": 42.5}, "energy_without_thermal_terms_by_ωB97M-V_kJ_per_mol": -31.7, "note": "By ωB97M-V, with the thermal terms, it lies under a neighbouring minimum, and so is no barrier from that side.", "centre": "Si2", "centre's_charge": 2.04, "centre's_neighbours": [{"atoms": "Si2–N5", "group": "N(Si)(Si), which leaves", "length_ang": 1.684, "bond_order": 0.82, "charge": -1.35, "hydrogen_bonds_accepted": 0}, {"atoms": "Si2–F1", "group": "F", "length_ang": 1.614, "bond_order": 0.61, "charge": -0.58, "hydrogen_bonds_accepted": 0, "angle_from_the_leaving_atom": 106}, {"atoms": "Si2–F3", "group": "F", "length_ang": 1.592, "bond_order": 0.65, "charge": -0.56, "hydrogen_bonds_accepted": 0, "angle_from_the_leaving_atom": 117}, {"atoms": "Si2–F4", "group": "F", "length_ang": 1.594, "bond_order": 0.65, "charge": -0.57, "hydrogen_bonds_accepted": 0, "angle_from_the_leaving_atom": 119}, {"atoms": "Si2–F8", "group": "FH", "length_ang": 2.532, "bond_order": 0.1, "charge": -0.59, "hydrogen_bonds_accepted": 0, "angle_from_the_leaving_atom": 80}], "other_changing_bonds": [{"atoms": "F8–H19", "length_ang": 1.126, "bond_order": 0.42}, {"atoms": "O11–H19", "length_ang": 1.223, "bond_order": 0.41}]}, {"point": "intermediate 1", "what": "an adduct", "molecules": "Si₃H₆NF₄⁻ + H₃O⁺ + 3 H₂O", "free_energy_at_25_C_kJ_per_mol": {"ωB97M-V": -8.0, "PBE0-D3(BJ)": -2.3, "r²SCAN-D4": -11.0, "LC-ωPBE-D3(BJ)": -2.9, "ωB97M-V in C-PCM": 7.5}, "energy_without_thermal_terms_by_ωB97M-V_kJ_per_mol": -78.2, "centre": "Si2", "centre's_charge": 1.99, "centre's_neighbours": [{"atoms": "Si2–N5", "group": "N(Si)(Si), which leaves", "length_ang": 1.73, "bond_order": 0.76, "charge": -1.33, "hydrogen_bonds_accepted": 0}, {"atoms": "Si2–F1", "group": "F", "length_ang": 1.69, "bond_order": 0.51, "charge": -0.62, "hydrogen_bonds_accepted": 0, "angle_from_the_leaving_atom": 93}, {"atoms": "Si2–F3", "group": "F", "length_ang": 1.648, "bond_order": 0.58, "charge": -0.58, "hydrogen_bonds_accepted": 1, "angle_from_the_leaving_atom": 122}, {"atoms": "Si2–F4", "group": "F", "length_ang": 1.65, "bond_order": 0.58, "charge": -0.58, "hydrogen_bonds_accepted": 1, "angle_from_the_leaving_atom": 123}, {"atoms": "Si2–F8", "group": "F", "length_ang": 1.72, "bond_order": 0.48, "charge": -0.59, "hydrogen_bonds_accepted": 1, "angle_from_the_leaving_atom": 92}]}, {"point": "saddle 2", "what": "Between the two ends of its descents, H25 moves from O11 to N5.", "unstable_mode_per_cm": "837i", "that_mode_mostly_changes": ["O11–H25", "N5–H25"], "free_energy_at_25_C_kJ_per_mol": {"ωB97M-V": 18.4, "PBE0-D3(BJ)": 20.7, "r²SCAN-D4": 11.2, "LC-ωPBE-D3(BJ)": 18.2, "ωB97M-V in C-PCM": 28.8}, "energy_without_thermal_terms_by_ωB97M-V_kJ_per_mol": -40.7, "centre": "Si2", "centre's_charge": 2.02, "centre's_neighbours": [{"atoms": "Si2–N5", "group": "NH(Si)(Si), which leaves", "length_ang": 1.809, "bond_order": 0.6, "charge": -1.2, "hydrogen_bonds_accepted": 0}, {"atoms": "Si2–F1", "group": "F", "length_ang": 1.678, "bond_order": 0.53, "charge": -0.61, "hydrogen_bonds_accepted": 0, "angle_from_the_leaving_atom": 92}, {"atoms": "Si2–F3", "group": "F", "length_ang": 1.623, "bond_order": 0.63, "charge": -0.58, "hydrogen_bonds_accepted": 0, "angle_from_the_leaving_atom": 121}, {"atoms": "Si2–F4", "group": "F", "length_ang": 1.635, "bond_order": 0.6, "charge": -0.57, "hydrogen_bonds_accepted": 1, "angle_from_the_leaving_atom": 119}, {"atoms": "Si2–F8", "group": "F", "length_ang": 1.698, "bond_order": 0.5, "charge": -0.6, "hydrogen_bonds_accepted": 1, "angle_from_the_leaving_atom": 89}], "other_changing_bonds": [{"atoms": "N5–H25", "length_ang": 1.234, "bond_order": 0.48}, {"atoms": "O11–H25", "length_ang": 1.303, "bond_order": 0.34}]}, {"point": "intermediate 2", "what": "an adduct", "molecules": "Si₃H₇NF₄ + 4 H₂O", "free_energy_at_25_C_kJ_per_mol": {"ωB97M-V": 6.1, "PBE0-D3(BJ)": 14.1, "r²SCAN-D4": 6.1, "LC-ωPBE-D3(BJ)": 9.6, "ωB97M-V in C-PCM": 13.7}, "energy_without_thermal_terms_by_ωB97M-V_kJ_per_mol": -64.1, "centre": "Si2", "centre's_charge": 2.05, "centre's_neighbours": [{"atoms": "Si2–N5", "group": "NH(Si)(Si), which leaves", "length_ang": 1.952, "bond_order": 0.46, "charge": -1.12, "hydrogen_bonds_accepted": 0}, {"atoms": "Si2–F1", "group": "F", "length_ang": 1.628, "bond_order": 0.59, "charge": -0.57, "hydrogen_bonds_accepted": 0, "angle_from_the_leaving_atom": 88}, {"atoms": "Si2–F3", "group": "F", "length_ang": 1.618, "bond_order": 0.61, "charge": -0.58, "hydrogen_bonds_accepted": 0, "angle_from_the_leaving_atom": 88}, {"atoms": "Si2–F4", "group": "F", "length_ang": 1.653, "bond_order": 0.58, "charge": -0.61, "hydrogen_bonds_accepted": 0, "angle_from_the_leaving_atom": 180}, {"atoms": "Si2–F8", "group": "F", "length_ang": 1.624, "bond_order": 0.6, "charge": -0.58, "hydrogen_bonds_accepted": 0, "angle_from_the_leaving_atom": 88}]}, {"point": "saddle 3", "what": "Between the two ends of its descents, Si2–O11 forms.", "unstable_mode_per_cm": "80i", "that_mode_mostly_changes": ["Si2–O11"], "free_energy_at_25_C_kJ_per_mol": {"ωB97M-V": 16.6, "PBE0-D3(BJ)": 28.3, "r²SCAN-D4": 17.8, "LC-ωPBE-D3(BJ)": 22.7, "ωB97M-V in C-PCM": 20.7}, "energy_without_thermal_terms_by_ωB97M-V_kJ_per_mol": -55.8, "centre": "Si2", "centre's_charge": 2.04, "centre's_neighbours": [{"atoms": "Si2–N5", "group": "NH(Si)(Si), which leaves", "length_ang": 1.953, "bond_order": 0.47, "charge": -1.11, "hydrogen_bonds_accepted": 0}, {"atoms": "Si2–F1", "group": "F", "length_ang": 1.634, "bond_order": 0.58, "charge": -0.58, "hydrogen_bonds_accepted": 0, "angle_from_the_leaving_atom": 87}, {"atoms": "Si2–F3", "group": "F", "length_ang": 1.628, "bond_order": 0.6, "charge": -0.59, "hydrogen_bonds_accepted": 0, "angle_from_the_leaving_atom": 87}, {"atoms": "Si2–F4", "group": "F", "length_ang": 1.652, "bond_order": 0.58, "charge": -0.61, "hydrogen_bonds_accepted": 0, "angle_from_the_leaving_atom": 173}, {"atoms": "Si2–F8", "group": "F", "length_ang": 1.622, "bond_order": 0.59, "charge": -0.59, "hydrogen_bonds_accepted": 0, "angle_from_the_leaving_atom": 91}, {"atoms": "Si2–O11", "group": "OH₂", "length_ang": 3.045, "bond_order": 0.05, "charge": -0.76, "hydrogen_bonds_accepted": 1, "angle_from_the_leaving_atom": 86}]}, {"point": "intermediate 3", "what": "an adduct", "molecules": "Si₃H₉NOF₄ + 3 H₂O", "free_energy_at_25_C_kJ_per_mol": {"ωB97M-V": -32.9, "PBE0-D3(BJ)": -18.3, "r²SCAN-D4": -31.5, "LC-ωPBE-D3(BJ)": -30.7, "ωB97M-V in C-PCM": -22.6}, "energy_without_thermal_terms_by_ωB97M-V_kJ_per_mol": -110.3, "centre": "Si2", "centre's_charge": 1.97, "centre's_neighbours": [{"atoms": "Si2–N5", "group": "NH(Si)(Si), which leaves", "length_ang": 2.005, "bond_order": 0.41, "charge": -1.09, "hydrogen_bonds_accepted": 0}, {"atoms": "Si2–F1", "group": "F", "length_ang": 1.691, "bond_order": 0.52, "charge": -0.6, "hydrogen_bonds_accepted": 1, "angle_from_the_leaving_atom": 179}, {"atoms": "Si2–F3", "group": "F", "length_ang": 1.672, "bond_order": 0.53, "charge": -0.63, "hydrogen_bonds_accepted": 0, "angle_from_the_leaving_atom": 88}, {"atoms": "Si2–F4", "group": "F", "length_ang": 1.674, "bond_order": 0.54, "charge": -0.63, "hydrogen_bonds_accepted": 0, "angle_from_the_leaving_atom": 88}, {"atoms": "Si2–F8", "group": "F", "length_ang": 1.683, "bond_order": 0.51, "charge": -0.62, "hydrogen_bonds_accepted": 0, "angle_from_the_leaving_atom": 88}, {"atoms": "Si2–O11", "group": "OH₂", "length_ang": 1.828, "bond_order": 0.44, "charge": -0.71, "hydrogen_bonds_accepted": 0, "angle_from_the_leaving_atom": 87}], "imaginary_modes_counted_as_real_per_cm": ["54i"]}, {"point": "saddle 4", "what": "Between the two ends of its descents, Si2–N5 breaks.", "unstable_mode_per_cm": "57i", "that_mode_mostly_changes": ["Si2–N5"], "free_energy_at_25_C_kJ_per_mol": {"ωB97M-V": -18.7, "PBE0-D3(BJ)": -9.8, "r²SCAN-D4": -22.9, "LC-ωPBE-D3(BJ)": -14.6, "ωB97M-V in C-PCM": -6.7}, "energy_without_thermal_terms_by_ωB97M-V_kJ_per_mol": -86.7, "centre": "Si2", "centre's_charge": 2.06, "centre's_neighbours": [{"atoms": "Si2–N5", "group": "NH(Si)(Si), which leaves", "length_ang": 3.152, "bond_order": 0.04, "charge": -1.18, "hydrogen_bonds_accepted": 0}, {"atoms": "Si2–F1", "group": "F", "length_ang": 1.622, "bond_order": 0.6, "charge": -0.6, "hydrogen_bonds_accepted": 0, "angle_from_the_leaving_atom": 175}, {"atoms": "Si2–F3", "group": "F", "length_ang": 1.643, "bond_order": 0.59, "charge": -0.6, "hydrogen_bonds_accepted": 0, "angle_from_the_leaving_atom": 70}, {"atoms": "Si2–F4", "group": "F", "length_ang": 1.662, "bond_order": 0.55, "charge": -0.63, "hydrogen_bonds_accepted": 0, "angle_from_the_leaving_atom": 86}, {"atoms": "Si2–F8", "group": "F", "length_ang": 1.66, "bond_order": 0.55, "charge": -0.62, "hydrogen_bonds_accepted": 0, "angle_from_the_leaving_atom": 80}, {"atoms": "Si2–O9", "group": "OH₂", "length_ang": 1.733, "bond_order": 0.55, "charge": -0.73, "hydrogen_bonds_accepted": 0, "angle_from_the_leaving_atom": 77}]}, {"point": "the products' complex", "molecules": "SiHOF₄⁻ + Si₂H₈N⁺ + 3 H₂O", "free_energy_at_25_C_kJ_per_mol": {"ωB97M-V": -29.2, "PBE0-D3(BJ)": -22.5, "r²SCAN-D4": -29.8, "LC-ωPBE-D3(BJ)": -27.5, "ωB97M-V in C-PCM": -25.4}, "energy_without_thermal_terms_by_ωB97M-V_kJ_per_mol": -97.0, "centre": "Si2", "centre's_charge": 2.05, "centre's_neighbours": [{"atoms": "Si2–N5", "group": "NH₂(Si)(Si), which leaves", "length_ang": 3.797, "bond_order": 0, "charge": -0.97, "hydrogen_bonds_accepted": 0}, {"atoms": "Si2–F1", "group": "F", "length_ang": 1.693, "bond_order": 0.52, "charge": -0.65, "hydrogen_bonds_accepted": 0}, {"atoms": "Si2–F3", "group": "F", "length_ang": 1.638, "bond_order": 0.59, "charge": -0.61, "hydrogen_bonds_accepted": 0}, {"atoms": "Si2–F4", "group": "F", "length_ang": 1.7, "bond_order": 0.5, "charge": -0.64, "hydrogen_bonds_accepted": 0}, {"atoms": "Si2–F8", "group": "F", "length_ang": 1.638, "bond_order": 0.59, "charge": -0.61, "hydrogen_bonds_accepted": 0}, {"atoms": "Si2–O9", "group": "OH", "length_ang": 1.654, "bond_order": 0.71, "charge": -0.9, "hydrogen_bonds_accepted": 1}]}], "barrier": {"at_25_C_kJ_per_mol": {"ωB97M-V": 33.9, "PBE0-D3(BJ)": 37.1, "r²SCAN-D4": 32.4, "LC-ωPBE-D3(BJ)": 36.0, "ωB97M-V in C-PCM": 42.5}, "range_over_the_methods_kJ_per_mol": 10.1, "that_range_as_percent_of_ωB97M-V's_barrier": 30, "by_ωB97M-V_it_runs": "from the separate reactants to the reactants' complex", "its_parts_by_ωB97M-V_kJ_per_mol": {"energy_in_a_vacuum": -26.3, "the_continuum": 0.9, "zero_point_energy": 6.4, "thermal_enthalpy": 3.0, "minus_T_times_entropy": 49.9}, "the_same_rise_by_the_structures'_B3LYP-D4_kJ_per_mol": 34.5}, "rates": [{"celsius": 25, "barrier_by_ωB97M-V_kJ_per_mol": 33.9, "log10_of_the_rate_per_second_with_1_mol_per_L_of_etchant": {"ωB97M-V": 6.9, "PBE0-D3(BJ)": 6.3, "r²SCAN-D4": 7.1, "LC-ωPBE-D3(BJ)": 6.5, "ωB97M-V in C-PCM": 5.3}}, {"celsius": 80, "barrier_by_ωB97M-V_kJ_per_mol": 43.8, "log10_of_the_rate_per_second_with_1_mol_per_L_of_etchant": {"ωB97M-V": 6.4, "PBE0-D3(BJ)": 5.9, "r²SCAN-D4": 6.6, "LC-ωPBE-D3(BJ)": 6.1, "ωB97M-V in C-PCM": 5.0}}], "another_path": {"mechanism": "associative: the centre takes a new group, and the bond breaks afterwards", "points": ["the reactants' complex", "saddle 1", "intermediate 1", {"point": "saddle 5", "what": "Between the two ends of its descents, Si2–O10 forms.", "unstable_mode_per_cm": "54i", "that_mode_mostly_changes": ["Si2–O10"], "free_energy_at_25_C_kJ_per_mol": {"ωB97M-V": 27.4, "PBE0-D3(BJ)": 39.9, "r²SCAN-D4": 25.0, "LC-ωPBE-D3(BJ)": 35.9, "ωB97M-V in C-PCM": 44.9}, "energy_without_thermal_terms_by_ωB97M-V_kJ_per_mol": -51.4, "centre": "Si2", "centre's_charge": 1.96, "centre's_neighbours": [{"atoms": "Si2–N5", "group": "N(Si)(Si), which leaves", "length_ang": 1.773, "bond_order": 0.68, "charge": -1.33, "hydrogen_bonds_accepted": 0}, {"atoms": "Si2–F1", "group": "F", "length_ang": 1.702, "bond_order": 0.52, "charge": -0.58, "hydrogen_bonds_accepted": 1, "angle_from_the_leaving_atom": 159}, {"atoms": "Si2–F3", "group": "F", "length_ang": 1.698, "bond_order": 0.5, "charge": -0.59, "hydrogen_bonds_accepted": 1, "angle_from_the_leaving_atom": 90}, {"atoms": "Si2–F4", "group": "F", "length_ang": 1.643, "bond_order": 0.57, "charge": -0.61, "hydrogen_bonds_accepted": 0, "angle_from_the_leaving_atom": 105}, {"atoms": "Si2–F8", "group": "F", "length_ang": 1.679, "bond_order": 0.53, "charge": -0.61, "hydrogen_bonds_accepted": 0, "angle_from_the_leaving_atom": 92}, {"atoms": "Si2–O10", "group": "OH₂", "length_ang": 2.499, "bond_order": 0.14, "charge": -0.69, "hydrogen_bonds_accepted": 1, "angle_from_the_leaving_atom": 83}]}, {"point": "intermediate 4", "what": "an adduct", "molecules": "Si₃H₈NOF₄⁻ + H₃O⁺ + 2 H₂O", "free_energy_at_25_C_kJ_per_mol": {"ωB97M-V": 19.2, "PBE0-D3(BJ)": 34.2, "r²SCAN-D4": 17.6, "LC-ωPBE-D3(BJ)": 27.4, "ωB97M-V in C-PCM": 42.1}, "energy_without_thermal_terms_by_ωB97M-V_kJ_per_mol": -63.3, "centre": "Si2", "centre's_charge": 1.93, "centre's_neighbours": [{"atoms": "Si2–N5", "group": "N(Si)(Si), which leaves", "length_ang": 1.794, "bond_order": 0.63, "charge": -1.33, "hydrogen_bonds_accepted": 0}, {"atoms": "Si2–F1", "group": "F", "length_ang": 1.71, "bond_order": 0.49, "charge": -0.61, "hydrogen_bonds_accepted": 1, "angle_from_the_leaving_atom": 97}, {"atoms": "Si2–F3", "group": "F", "length_ang": 1.739, "bond_order": 0.46, "charge": -0.58, "hydrogen_bonds_accepted": 1, "angle_from_the_leaving_atom": 93}, {"atoms": "Si2–F4", "group": "F", "length_ang": 1.688, "bond_order": 0.52, "charge": -0.64, "hydrogen_bonds_accepted": 0, "angle_from_the_leaving_atom": 98}, {"atoms": "Si2–F8", "group": "F", "length_ang": 1.685, "bond_order": 0.51, "charge": -0.62, "hydrogen_bonds_accepted": 0, "angle_from_the_leaving_atom": 95}, {"atoms": "Si2–O10", "group": "OH₂", "length_ang": 1.991, "bond_order": 0.35, "charge": -0.68, "hydrogen_bonds_accepted": 0, "angle_from_the_leaving_atom": 178}]}, {"point": "saddle 6", "what": "Between the two ends of its descents, H20 moves from O12 to N5.", "unstable_mode_per_cm": "728i", "that_mode_mostly_changes": ["N5–H20", "O12–H20"], "free_energy_at_25_C_kJ_per_mol": {"ωB97M-V": 13.7, "PBE0-D3(BJ)": 23.8, "r²SCAN-D4": 6.0, "LC-ωPBE-D3(BJ)": 16.5, "ωB97M-V in C-PCM": 30.3}, "energy_without_thermal_terms_by_ωB97M-V_kJ_per_mol": -56.2, "note": "By ωB97M-V, with the thermal terms, it lies under a neighbouring minimum, and so is no barrier from that side.", "centre": "Si2", "centre's_charge": 1.94, "centre's_neighbours": [{"atoms": "Si2–N5", "group": "N(Si)(Si), which leaves", "length_ang": 1.856, "bond_order": 0.56, "charge": -1.23, "hydrogen_bonds_accepted": 1}, {"atoms": "Si2–F1", "group": "F", "length_ang": 1.693, "bond_order": 0.51, "charge": -0.61, "hydrogen_bonds_accepted": 1, "angle_from_the_leaving_atom": 96}, {"atoms": "Si2–F3", "group": "F", "length_ang": 1.694, "bond_order": 0.51, "charge": -0.61, "hydrogen_bonds_accepted": 1, "angle_from_the_leaving_atom": 94}, {"atoms": "Si2–F4", "group": "F", "length_ang": 1.688, "bond_order": 0.51, "charge": -0.62, "hydrogen_bonds_accepted": 0, "angle_from_the_leaving_atom": 94}, {"atoms": "Si2–F8", "group": "F", "length_ang": 1.682, "bond_order": 0.52, "charge": -0.62, "hydrogen_bonds_accepted": 0, "angle_from_the_leaving_atom": 96}, {"atoms": "Si2–O9", "group": "OH₂", "length_ang": 1.982, "bond_order": 0.35, "charge": -0.66, "hydrogen_bonds_accepted": 0, "angle_from_the_leaving_atom": 180}], "other_changing_bonds": [{"atoms": "N5–H20", "length_ang": 1.396, "bond_order": 0.34}, {"atoms": "O12–H20", "length_ang": 1.156, "bond_order": 0.49}], "other_imaginary_modes_counted_as_real_per_cm": ["15i"]}, "intermediate 3", "saddle 4", "the products' complex"], "barrier_at_25_C_kJ_per_mol": {"ωB97M-V": 35.4, "PBE0-D3(BJ)": 42.2, "r²SCAN-D4": 36.0, "LC-ωPBE-D3(BJ)": 38.7, "ωB97M-V in C-PCM": 44.9}}, "net_reaction": {"about": "That bond's reaction with the neutral reagent, between separate molecules in the continuum with no explicit water, each at 1 mol/L but for water, which is pure. Against eight measured equilibria, ωB97M-V's net reactions are 28 kJ/mol (109%) too favourable for the four in which HF replaces a borate's OH, and 6 (47%) off on average for the rest. Against the NBS tables (Wagman et al., J. Phys. Chem. Ref. Data 11, Suppl. 2, 1982), ωB97M-V in SMD hydrates a lone HF 14 kJ/mol (43%) too weakly, and a water 4 kJ/mol (16%) too strongly, which by itself makes the side with HF too high.", "smiles": "F + F[Si](F)(F)N([SiH3])[SiH3] >> F[Si](F)(F)F + [SiH3]N[SiH3]", "free_energy_at_25_C_kJ_per_mol": {"ωB97M-V": -50.0, "PBE0-D3(BJ)": -47.3, "r²SCAN-D4": -57.0, "LC-ωPBE-D3(BJ)": -43.2, "CCSD(T)": -53.4, "ωB97M-V in C-PCM": -51.4}, "energy_without_thermal_terms_by_ωB97M-V_kJ_per_mol": -40.1}, "other_saddles_or_held_points": {"about": "These are the structures' own B3LYP-D4 energies, with no thermal terms, above the reactants' complex. None is on the paths above.", "list": [{"between": ["intermediate 3", "an adduct"], "is_a_saddle": true, "energy_kJ_per_mol": -56.2, "changing_bonds_ang": ["O–H 1.22", "O–H 1.20"]}, {"between": ["the products' complex", "an adduct"], "is_a_saddle": true, "energy_kJ_per_mol": -42.3, "changing_bonds_ang": ["Si–N 2.80"]}, {"between": ["an adduct", "an adduct"], "is_a_saddle": true, "energy_kJ_per_mol": 0.4, "changing_bonds_ang": ["N–H 1.32", "O–H 1.22"]}, {"between": ["an adduct", "an adduct"], "is_a_saddle": true, "energy_kJ_per_mol": 1.6, "changing_bonds_ang": ["Si–O 2.60"]}, {"between": ["an adduct", "an adduct"], "is_a_saddle": true, "energy_kJ_per_mol": 4.8, "changing_bonds_ang": ["Si–F 2.45", "F–H 1.04", "O–H 1.36"]}, {"between": ["the products' complex", "intermediate 2"], "is_a_saddle": true, "energy_kJ_per_mol": 7.3, "changing_bonds_ang": ["Si–N 2.81"]}, {"between": ["the reactants' complex", "an adduct"], "is_a_saddle": false, "energy_kJ_per_mol": 12.8, "changing_bonds_ang": ["Si–O 3.37"]}, {"between": ["intermediate 4", "an adduct"], "is_a_saddle": true, "energy_kJ_per_mol": 13.2, "changing_bonds_ang": ["Si–F 2.24", "F–H 1.07", "O–H 1.30"]}]}, "starts_in_the_search": 8948, "doubts": ["Some of these results are doubtful; see the notes after them."], "series": ["Si–N(SiH₃)₂, with NH₂ or F on the centre, in which what changes is the number of F groups on the centre", "SiF₃ bound to N, in which what changes is the group that leaves", "SiF₃ bound to SiH₃ through a bridge, in which what changes is the bridge", "SiF₃–N(SiH₃)₂ with each etchant"], "structures_ang": {"the separate cluster": ["F -1.927 -1.935 0.408", "Si -1.650 -0.385 0.175", "F -2.467 0.034 -1.125", "F -2.358 0.335 1.406", "N -0.030 0.000 -0.006", "Si 1.137 -0.373 1.275", "Si 0.601 0.782 -1.466", "H 1.771 0.876 1.752", "H 2.174 -1.291 0.753", "H 0.373 -1.018 2.368", "H 2.046 0.982 -1.212", "H 0.401 -0.089 -2.646", "H -0.073 2.082 -1.682"], "the reactants' complex": ["F -2.956 -1.605 0.188", "Si -1.821 -0.544 -0.192", "F -0.520 -1.450 -0.331", "F -2.199 -0.032 -1.646", "N -1.747 0.668 0.966", "Si -1.837 0.257 2.689", "Si -1.592 2.396 0.620", "F 2.597 -1.730 0.970", "O 2.042 0.604 0.893", "O 1.218 -0.813 -3.085", "O 2.193 -2.833 -1.513", "O 0.575 1.080 -1.262", "H -3.202 0.490 3.212", "H -0.876 1.127 3.407", "H -1.468 -1.169 2.837", "H -2.468 3.085 1.600", "H -0.206 2.865 0.829", "H -2.047 2.678 -0.756", "H 2.339 -0.731 0.949", "H 1.523 0.875 1.666", "H 1.476 0.809 0.089", "H 1.567 -1.568 -2.547", "H 0.422 -1.159 -3.517", "H 2.376 -2.468 -0.621", "H 3.044 -3.181 -1.823", "H 0.805 0.410 -1.960", "H 0.763 1.941 -1.662"], "saddle 1": ["F -3.236 0.560 -0.704", "Si -2.118 0.508 0.459", "F -2.963 0.909 1.747", "F -1.806 -1.055 0.478", "N -0.907 1.579 -0.013", "Si 0.048 2.566 1.100", "Si -0.590 1.865 -1.727", "F -0.516 0.211 2.396", "O 2.424 -0.432 -0.450", "O 0.598 -2.024 -1.815", "O 1.273 -1.202 1.828", "O 0.449 -3.426 0.589", "H -0.726 2.925 2.304", "H 0.326 3.810 0.333", "H 1.352 1.961 1.439", "H 0.863 2.116 -1.878", "H -0.971 0.654 -2.489", "H -1.344 3.037 -2.232", "H 0.337 -0.471 2.122", "H 2.401 0.500 -0.712", "H 1.796 -0.895 -1.051", "H 0.920 -2.496 -2.600", "H -0.224 -1.593 -2.102", "H 1.744 -0.807 1.038", "H 0.915 -2.067 1.477", "H 0.418 -3.024 -0.310", "H -0.460 -3.710 0.772"], "intermediate 1": ["F -1.931 1.538 0.569", "Si -0.403 0.870 0.298", "F -0.838 -0.440 1.199", "F -0.763 0.757 -1.308", "N 0.419 2.232 0.976", "Si -0.525 3.580 1.584", "Si 2.171 2.242 1.055", "F 1.084 0.073 -0.039", "O 1.729 -2.570 0.029", "O -2.186 -2.783 0.451", "O -0.349 -3.282 -1.284", "O -0.491 -1.419 -3.050", "H -1.335 4.229 0.526", "H -1.411 3.192 2.708", "H 0.428 4.593 2.099", "H 2.802 2.191 -0.286", "H 2.580 3.519 1.690", "H 2.710 1.140 1.888", "H -1.117 -3.121 -0.625", "H 2.566 -2.718 -0.438", "H 1.605 -1.596 0.049", "H -3.062 -2.617 0.066", "H -1.890 -1.920 0.801", "H 0.516 -3.054 -0.774", "H -0.439 -2.572 -2.020", "H -1.268 -1.468 -3.630", "H -0.602 -0.597 -2.534"], "saddle 2": ["F 2.443 -0.157 0.812", "Si 1.627 -0.617 -0.581", "F 3.033 -0.695 -1.389", "F 1.046 -1.932 0.197", "N 0.644 0.902 -0.566", "Si 0.933 2.060 0.800", "Si 0.493 1.683 -2.200", "F 0.809 -1.113 -1.984", "O -1.871 -1.956 -1.785", "O -1.992 -0.420 2.406", "O -1.754 0.185 -0.159", "O 0.295 -1.817 2.966", "H 0.699 1.369 2.079", "H -0.087 3.117 0.620", "H 2.284 2.643 0.688", "H 0.378 3.135 -1.947", "H 1.711 1.402 -2.982", "H -0.722 1.171 -2.859", "H 0.928 -1.269 3.455", "H -0.944 -1.827 -2.063", "H -2.395 -1.832 -2.591", "H -1.928 -0.617 -0.722", "H -2.744 -0.991 2.627", "H -1.881 -0.087 0.800", "H -0.513 0.524 -0.361", "H 0.694 -1.925 2.084", "H -1.186 -0.938 2.658"], "intermediate 2": ["F 0.704 -2.177 0.238", "Si 0.448 -1.491 -1.217", "F -0.857 -0.565 -1.450", "F -0.328 -2.840 -1.773", "N 1.372 0.097 -0.556", "Si 1.818 1.280 -1.862", "Si 2.759 -0.245 0.570", "F 1.592 -1.602 -2.364", "O -1.099 -0.970 2.337", "O -2.904 1.542 -0.075", "O -0.471 1.425 1.103", "O -3.399 -1.009 0.811", "H 1.820 2.617 -1.234", "H 0.815 1.191 -2.939", "H 3.167 0.914 -2.335", "H 3.503 -1.399 0.031", "H 3.607 0.969 0.562", "H 2.210 -0.491 1.914", "H 0.662 0.599 0.041", "H -3.177 0.632 0.206", "H -0.456 -1.605 1.985", "H -1.353 1.598 0.679", "H -3.556 2.138 0.323", "H -0.209 2.246 1.545", "H -3.297 -1.661 0.101", "H -0.792 -0.096 2.000", "H -2.580 -1.097 1.360"], "saddle 3": ["F 2.027 -1.322 1.152", "Si 1.042 -1.664 -0.106", "F -0.519 -1.490 -0.532", "F 0.731 -3.160 0.523", "N 1.279 0.191 -0.671", "Si 1.097 0.452 -2.462", "Si 2.764 1.014 -0.020", "F 1.925 -2.190 -1.360", "O -3.207 -1.206 1.596", "O -0.817 1.652 0.530", "O -0.614 -0.529 2.184", "O -3.270 0.830 -0.251", "H 0.604 1.834 -2.636", "H 0.144 -0.528 -3.010", "H 2.443 0.296 -3.048", "H 3.923 0.132 -0.244", "H 2.911 2.251 -0.823", "H 2.539 1.350 1.396", "H 0.477 0.719 -0.243", "H -0.642 0.375 1.798", "H -3.220 -2.097 1.214", "H -0.764 2.611 0.654", "H -1.728 1.454 0.185", "H -0.272 -0.419 3.084", "H -3.265 0.460 -1.147", "H -2.271 -1.062 1.882", "H -3.317 0.046 0.353"], "intermediate 3": ["F -1.392 1.653 -1.194", "Si -0.434 0.260 -1.155", "F -1.734 -0.695 -0.713", "F -0.660 -0.054 -2.783", "N 0.717 -1.380 -1.069", "Si 0.736 -2.245 0.528", "Si 2.386 -1.118 -1.733", "F 0.961 1.152 -1.457", "O -2.036 0.712 2.278", "O 1.853 2.048 1.388", "O -0.087 0.479 0.626", "O -3.546 2.061 0.468", "H -0.589 -2.230 1.164", "H 1.129 -3.640 0.217", "H 1.779 -1.613 1.358", "H 2.297 -0.592 -3.105", "H 3.135 -0.253 -0.806", "H 3.017 -2.461 -1.756", "H 0.249 -2.016 -1.731", "H -2.420 -0.150 2.501", "H -2.713 1.166 1.711", "H 2.645 1.860 0.858", "H 2.120 1.865 2.303", "H 0.658 1.100 0.909", "H -4.338 1.613 0.134", "H -0.863 0.544 1.291", "H -2.869 1.935 -0.230"], "saddle 4": ["F -3.709 0.358 1.180", "Si -2.177 -0.168 1.254", "F -2.120 -1.216 2.517", "F -1.601 1.034 2.248", "N 0.706 -1.425 1.453", "Si 1.847 -0.164 1.106", "Si 0.531 -2.911 0.570", "F -2.349 -1.448 0.212", "O -1.315 0.623 -0.025", "O -0.690 -0.134 -2.348", "O -0.201 2.890 -0.171", "O 1.050 2.010 -2.474", "H 1.917 -0.013 -0.367", "H 1.412 1.104 1.737", "H 3.219 -0.468 1.600", "H -0.612 -3.675 1.117", "H 0.324 -2.598 -0.865", "H 1.742 -3.775 0.655", "H -1.123 0.220 -0.961", "H 1.980 1.764 -2.342", "H -0.891 1.563 0.031", "H -0.014 0.566 -2.519", "H 0.452 3.049 0.529", "H 1.049 2.579 -3.262", "H -0.197 -0.971 -2.329", "H 0.326 2.704 -0.985", "H 0.443 -1.499 2.439"], "the products' complex": ["F -3.268 -2.178 -0.902", "Si -2.886 -1.014 0.267", "F -3.210 -2.102 1.448", "F -2.544 0.152 1.456", "N 0.335 0.913 0.843", "Si 0.046 2.468 -0.055", "Si 0.124 0.891 2.653", "F -4.148 -0.100 -0.241", "O -1.357 -0.810 -0.329", "O 1.972 -0.511 -2.493", "O -0.319 -1.991 -2.479", "O 2.863 -0.130 0.123", "H -1.395 2.751 0.061", "H 0.469 2.228 -1.447", "H 0.868 3.498 0.611", "H 1.431 1.321 3.190", "H -0.927 1.868 2.989", "H -0.195 -0.490 3.049", "H 3.093 -0.943 0.601", "H 1.298 0.558 0.615", "H -0.099 -2.926 -2.352", "H 2.349 -0.401 -1.591", "H 2.697 -0.863 -3.030", "H -1.054 -1.321 -1.129", "H -0.320 0.190 0.403", "H 3.624 0.460 0.246", "H 0.552 -1.518 -2.507"], "saddle 5": ["F -1.085 0.998 1.452", "Si -0.216 -0.446 1.213", "F -0.920 -0.495 -0.331", "F -1.309 -1.443 1.928", "N 1.084 -1.521 0.669", "Si 0.990 -2.244 -0.910", "Si 2.395 -1.873 1.756", "F 0.634 -0.048 2.605", "O -3.221 0.370 -1.579", "O 1.227 1.312 0.176", "O -2.243 2.430 -0.421", "O -0.098 2.826 -1.685", "H -0.252 -3.031 -1.121", "H 1.108 -1.257 -2.014", "H 2.130 -3.187 -1.056", "H 1.943 -2.428 3.057", "H 3.261 -0.696 2.028", "H 3.259 -2.902 1.123", "H -0.104 2.407 -2.561", "H -2.536 -0.208 -1.187", "H -1.867 1.968 0.377", "H 1.494 1.951 0.857", "H 2.054 0.883 -0.098", "H -1.399 2.646 -1.005", "H -2.748 1.684 -0.919", "H 0.485 2.259 -1.121", "H -4.067 0.045 -1.233"], "intermediate 4": ["F 1.001 -0.379 -0.505", "Si 0.587 0.179 1.057", "F -0.826 0.930 0.377", "F 0.359 1.109 2.448", "N -0.325 -1.277 1.571", "Si -1.993 -1.436 1.152", "Si 0.510 -2.488 2.479", "F 2.072 -0.364 1.639", "O -1.099 1.470 -2.128", "O 1.566 1.799 0.438", "O 1.219 2.647 -2.149", "O -0.411 -0.876 -2.751", "H -2.868 -0.407 1.778", "H -2.238 -1.389 -0.314", "H -2.485 -2.757 1.624", "H 1.096 -1.973 3.745", "H 1.603 -3.153 1.720", "H -0.455 -3.555 2.857", "H 0.121 -0.951 -1.927", "H -0.242 1.995 -2.264", "H -1.127 1.327 -1.137", "H 1.388 2.576 0.992", "H 1.454 2.088 -0.504", "H 1.261 3.612 -2.257", "H 1.861 2.284 -2.783", "H -1.127 -1.525 -2.658", "H -0.903 0.514 -2.498"], "saddle 6": ["F 0.493 1.521 -1.059", "Si -1.000 0.986 -0.468", "F -0.958 -0.296 -1.575", "F -1.115 2.390 0.461", "N -0.302 -0.021 0.926", "Si 0.502 0.923 2.203", "Si -1.392 -1.273 1.564", "F -2.610 0.625 -0.139", "O -1.741 2.051 -1.966", "O 3.014 0.455 -1.145", "O 0.378 -2.657 -1.899", "O 1.638 -1.428 0.049", "H 1.443 1.894 1.611", "H 1.271 -0.046 3.024", "H -0.470 1.600 3.090", "H -2.491 -0.692 2.367", "H -1.925 -2.099 0.463", "H -0.576 -2.133 2.457", "H 2.275 -0.783 -0.395", "H 0.754 -0.782 0.422", "H -2.668 2.324 -1.847", "H 2.216 1.022 -1.170", "H 3.644 0.923 -0.574", "H -0.130 -3.435 -1.620", "H -0.263 -1.918 -1.910", "H 1.258 -2.005 -0.684", "H -1.242 2.855 -2.189"]}, "notes_on_the_results": {"doubts": ["The highest point of the climb is the reactants' complex, and no saddle, so the barrier is only a rough one."]}, "run_times": ["search by a learned potential (OrbMol-v2) plus a model of solvation (27 atoms): 791 s on 32 vCPUs (AMD EPYC).", "convergence of saddles, with the descents to their ends, by B3LYP-D4 in C-PCM water, in PySCF, 15 runs (27 atoms): 417 to 939 s each on 8 vCPUs (AMD EPYC, Intel Xeon).", "relaxation of the lowest candidates by B3LYP-D4 in C-PCM water, in PySCF, 7 runs (27 atoms): 412 to 810 s each on 8 vCPUs (AMD EPYC).", "vibrations by B3LYP-D4 in C-PCM water, in PySCF, 12 runs (27 atoms): 473 to 781 s each on 32 vCPUs (AMD EPYC, Intel Xeon).", "def2-TZVPD single points in PySCF, in four functionals in SMD water, and in ωB97M-V also in C-PCM and a vacuum, 20 runs (2 to 27 atoms): 11 to 1,436 s each on 4 vCPUs (AMD EPYC, Intel Xeon).", "search by a learned potential (OrbMol-v2) plus a model of solvation, 2 runs (13 to 14 atoms): 105 to 386 s each on 16 vCPUs (AMD EPYC).", "relaxation of the lowest candidates by B3LYP-D4 in C-PCM water, in PySCF, 5 runs (2 to 14 atoms): 12 to 225 s each on 4 vCPUs (AMD EPYC, Intel Xeon).", "vibrations by B3LYP-D4 in C-PCM water, in PySCF (13 atoms): 154 s on 16 vCPUs (Intel Xeon).", "vibrations by B3LYP-D4 in C-PCM water, in PySCF, 4 runs (2 to 14 atoms): 7 to 233 s each on 4 vCPUs (AMD EPYC).", "search by a learned potential (OrbMol-v2) plus a model of solvation, 3 runs (2 to 10 atoms): 11 to 133 s each on 4 vCPUs (AMD EPYC, Intel Xeon)."]}